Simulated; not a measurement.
{"material": "amorphous In₄₉Sn₃₇Si₁₄ oxide", "nominal_atomic_percent": {"In": 17.79, "O": 63.7, "Si": 5.08, "Sn": 13.43}, "how_its_cells_were_made": "The learned potential PET-MAD-S 1.6 cooled 6 melts of about 101 atoms (starting temperature 3400 to 4000 K) at 75 to 89 K/ps, with its pressure corrected to DFT's, to 45% of their starting temperature, and then to 300 K in a few ps. VASP, in r²SCAN+rVV10 without spin, then relaxed each glass's atoms and volume at 0 K. Springs kept the hot anions from pairing. So fast a quench leaves more disorder than a real glass has, and the composition may really crystallise or unmix.", "cell": "Number 6 of 6. One cell's values scatter about the glass's.", "atoms_in_the_cell": {"In": 18, "O": 65, "Si": 6, "Sn": 13}, "structure": {"method": "A learned potential's quench, last relaxed in r²SCAN+rVV10 by our DFT code.", "cubic_cell_side_angstrom": 11.008, "positions_angstrom": {"In": [[1.59, 6.15, 9.79], [7.98, 3.19, 9.44], [8.36, 8.91, 6.02], [1.55, 9.84, 10.15], [6.94, 9.22, 8.85], [3.49, 4.52, 7.01], [4.51, 4.66, 3.7], [5.43, 8.35, 3.79], [2.44, 9.73, 2.35], [9.51, 0.35, 10.69], [4.68, 9.29, 10.97], [0.53, 4.45, 3.66], [0.11, 0.37, 7.22], [8.1, 8.32, 0.7], [2.4, 1.94, 1.3], [8.17, 4.26, 4.95], [5.46, 5.93, 10.1], [1.76, 2.4, 9.11]], "O": [[5.35, 8.29, 7.7], [9.28, 4.21, 8.03], [3.72, 8.68, 5.22], [5.72, 5.06, 1.0], [0.25, 0.34, 9.41], [7.38, 5.15, 9.68], [3.39, 9.43, 9.33], [4.92, 5.56, 8.13], [7.86, 7.48, 7.77], [1.73, 5.01, 5.83], [9.2, 10.84, 1.77], [0.8, 8.04, 9.41], [1.11, 2.99, 0.03], [1.06, 2.51, 2.98], [8.13, 6.19, 1.67], [10.52, 6.24, 3.26], [0.83, 10.11, 3.62], [10.24, 4.26, 5.3], [2.5, 5.32, 3.32], [10.38, 4.21, 1.71], [4.26, 0.01, 7.38], [6.04, 1.78, 7.46], [3.96, 3.29, 1.94], [0.61, 7.71, 5.37], [10.37, 0.92, 5.14], [10.03, 9.49, 7.08], [4.62, 9.84, 2.53], [10.18, 8.25, 1.63], [5.92, 2.63, 10.08], [5.18, 0.55, 4.6], [5.64, 1.09, 1.92], [6.78, 7.81, 5.23], [7.97, 0.16, 4.13], [10.49, 4.9, 10.29], [9.3, 7.11, 10.49], [6.21, 7.92, 10.59], [4.64, 6.76, 2.74], [2.48, 7.33, 7.22], [8.73, 2.68, 3.77], [7.22, 9.15, 2.46], [6.66, 4.78, 3.44], [8.42, 9.73, 10.22], [1.15, 6.27, 0.83], [2.0, 7.8, 3.17], [7.55, 3.45, 1.32], [8.22, 1.79, 6.15], [1.62, 9.89, 7.3], [4.27, 3.33, 5.33], [1.57, 10.96, 0.9], [9.25, 9.1, 4.08], [10.63, 6.36, 7.68], [2.98, 8.48, 0.78], [2.16, 1.11, 5.77], [4.37, 6.01, 5.48], [8.29, 1.24, 8.73], [1.75, 4.53, 8.49], [0.41, 2.41, 7.55], [3.48, 5.98, 10.77], [9.53, 2.45, 10.76], [5.77, 10.73, 9.94], [3.11, 0.77, 3.01], [3.28, 1.5, 10.34], [7.33, 10.42, 7.09], [3.56, 2.51, 7.85], [7.13, 5.05, 6.42]], "Si": [[7.47, 1.01, 7.35], [8.45, 10.11, 2.97], [7.13, 4.95, 1.86], [8.85, 1.41, 4.7], [10.61, 3.58, 0.23], [4.74, 0.42, 3.06]], "Sn": [[0.11, 4.4, 7.09], [4.13, 1.49, 6.04], [3.56, 9.14, 7.3], [5.65, 2.86, 1.01], [10.18, 6.23, 1.18], [8.96, 6.06, 8.84], [10.95, 8.19, 3.52], [1.13, 0.96, 4.15], [0.54, 8.16, 7.38], [6.01, 6.62, 6.74], [4.8, 1.23, 9.04], [2.53, 6.93, 5.11], [2.93, 6.59, 1.67]]}}, "density": {"method": "The volume that VASP's r²SCAN+rVV10 gave after the learned potential's quench.", "known_error": "It was 4% from the measured density (root mean square) in 45 oxide glasses and dense films.", "g_per_cm3": 6.0}, "thermal_conductivity": {"method": "Calculated by the harmonic theory of Allen and Feldman, in r²SCAN+rVV10 without spin, by our plane-wave PAW DFT code. That relaxed the cell's atoms again at its volume, to 0.003 eV/Å, and found its force constants by perturbation theory, at 500 eV and Γ. They were interpolated to 4×4×4 wavevectors, with the long-ranged forces of the Born charges. A mode's diffusivity sums its couplings to the others by the heat flux, and we gave that sum's delta function a Gaussian's standard deviation of 1.1 meV, which is four spacings of the lower half of the modes. The modes have Bose–Einstein statistics, and the structure is frozen at every temperature. Anharmonicity, the long free paths of sound waves, any electrons' heat and a film's interfaces are left out.", "known_error": "It usually reads low, and it failed its check on films. For about 55 bulk oxide glasses at room temperature, it gave a median 0.8 of the measured value, and 0.65 to 1.1 for eight in ten. About a quarter of those were measured as diffusivities, which we multiplied by our own heat capacities. For 19 oxide and nitride films the median was 0.8 too, but that range was 0.5 to 1.6, and it predicted the changes between one laboratory's films no better than assuming none. In–Zn and In–Ga–Zn oxides read 0.45 to 0.75, and no oxide of Hf or Zr could be checked. Other temperatures are nearly unchecked, and the cold values can be much lower still, as Si₃N₄'s was at 100 K.", "at_300_k_w_per_m_k": 0.717, "along_x_y_and_z_at_300_k_w_per_m_k": [0.704, 0.704, 0.742], "by_temperature_w_per_m_k": {"100 K": 0.411, "150 K": 0.535, "200 K": 0.619, "250 K": 0.676, "300 K": 0.717, "400 K": 0.766, "500 K": 0.793, "600 K": 0.809}}, "dielectric_response": {"method": "Perturbation theory in r²SCAN+rVV10 by our DFT code, on a shifted 2×2×2 mesh, with the ions' part from the harmonic modes at Γ. One soft mode can dominate that part in a cell.", "known_error": "These weren't themselves checked against measurements. In 356 oxide cells both constants were a median 2% above those of a method in VASP, whose static constant erred by about 25% against measured oxides. That one was 1.6 to 1.8 times too high for five of nine films with much La or Zr, and only 0.4 to 0.6 of the four highest measured constants, those of Nb₂O₅, SrTa₂O₆, LaLuO₃ and a bismuth borate.", "electronic_dielectric_constant": 3.92, "static_dielectric_constant": 13.9, "mean_born_charges_e": {"In": 3.29, "O": -2.01, "Si": 3.28, "Sn": 3.99}}, "run_times": ["r²SCAN+rVV10 relaxation, perturbation theory with a field and Allen–Feldman sums in our DFT code (102 atoms): 556 s on 16 vCPUs (AMD EPYC)."]}